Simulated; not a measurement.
{"formula": "Cs2Li2HfTe4", "space_group": "C222", "property": "Bader charges", "method": {"name": "r²SCAN+rVV10, with Bader's analysis of the density", "program": "our DFT code", "known_error": "In our tests on over 100 crystals, our DFT code's and VASP's mean charges of an element differed by 0.01 e in the median, and by about 0.3 e at most, in perchlorates, where our DFT code's match a calculation with all the electrons."}, "notes": ["A Bader charge is not an oxidation state: in a salt it's usually smaller, and in an alloy it also counts how the atoms share the space.", "Our own script averages the atoms' charges, and gives any maximum of the density on a bond between two like atoms of a non-metal or metalloid to those atoms.", "The values leave out spin–orbit coupling.", "The remaining notes are on the crystal's structure and ground state.", "The gap in r²SCAN+rVV10 is typically 20 to 30% too narrow, by our tests."], "structure": {"cell": {"a": 6.691, "b": 14.923, "c": 6.681}, "sites": [["Cs", "4k", 0.25, 0.25, 0.2625], ["Li", "2a", 0, 0, 0], ["Li", "2c", 0.5, 0, 0.5], ["Hf", "2b", 0, 0.5, 0], ["Te", "8l", 0.2387, 0.3983, 0.7627]], "relaxed_in": "r²SCAN+rVV10", "starting_structure": "a calculated one, made by putting other elements into a structure from the Materials Project or the Crystallography Open Database and relaxing it with the learned potential PET-OMat"}, "values": {"mean_charges_e": {"Cs": 0.79, "Li": 0.87, "Hf": 1.71, "Te": -1.26}, "mean_basin_volumes_Å3": {"Cs": 40.7, "Li": 4.1, "Hf": 17.5, "Te": 56.6}}, "ground_state": {"method": "r²SCAN+rVV10", "program": "our DFT code", "energy_above_hull_meV_per_atom": 0, "magnetic_order": "none"}, "run_times": {"this_property": ["Our DFT code, r²SCAN+rVV10 single point with Bader charges (9 atoms, 128 k-points): 53 s on 4 vCPUs (Intel Xeon)."]}}